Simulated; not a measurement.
{"formula": "RbZnRhF6", "space_group": "Imma", "property": "refractive index and optical absorption", "method": {"name": "r²SCAN by independent particles, moved to HSE06's gap, without excitons, local fields, phonons or spin–orbit coupling", "program": "dft"}, "notes": ["If this gap lies between the filled and the empty d levels of Rh, excitations within that shell can absorb light far below it.", "The onsets share the error of HSE06's gap. In our tests on 13 compounds of Ru, Rh or Os without moments, to which it gave under 2.3 eV, HSE06's gap was always wider than the measured one, by 0.35 eV on average.", "The remaining notes are on the crystal's structure and ground state.", "In our tests on compounds of Rh, Ir, Pd, Pt or Au with oxygen or a halogen, the gap in r²SCAN was typically 30 to 50% narrower than HSE06's, which may itself be too wide."], "caution": "Some of these results are doubtful; see the notes after them.", "structure": {"cell": {"a": 7.27, "b": 7.262, "c": 10.525}, "sites": [["Rb", "4e", 0, 0.25, 0.5988], ["Zn", "4c", 0.25, 0.25, 0.25], ["Rh", "4a", 0, 0, 0], ["F", "4e", 0, 0.25, 0.3174], ["F", "4e", 0, 0.25, 0.9233], ["F", "16j", 0.2024, 0.0462, 0.121]], "relaxed_in": "r²SCAN", "starting_structure": "a calculated one from the Alexandria database"}, "values": {"refractive_index_at_long_wavelengths": 1.58, "electronic_permittivity": 2.5, "refractive_index_at_589_nm": 1.6, "refractive_index_at_589_nm_by_polarisation": {"along a": 1.59, "along b": 1.64, "along c": 1.58}, "birefringence_at_long_wavelengths": 0.047, "birefringence_at_589_nm": 0.067, "abbe_number": 30, "onset_of_direct_absorption_at_1_per_μm_eV": 3.91, "onset_above_band_gap_eV": 0.24, "onset_of_direct_absorption_at_10_per_μm_eV": 4.28, "direct_absorption_at_589_nm_per_μm": 0, "efficiency_of_an_ideal_solar_cell_0.5_μm_thick_by_direct_absorption_percent": 0.1}, "ground_state": {"method": "r²SCAN", "program": "dft", "energy_above_hull_meV_per_atom": 0, "magnetic_order": "none"}, "notes_on_the_results": {"notes": ["The shift to HSE06's gap, of 1.85 eV, is probably set by d or f levels. It would then be false for the other transitions, and this spectrum far from the real one.", "Every transition is moved up by 1.85 eV, which makes the least direct gap 3.66 eV, as in HSE06. That is also its band gap.", "The transition across r²SCAN's least direct gap, at Γ, is forbidden or nearly so: its Kane energy 2|p|²/m is under 0.01 eV. No transition at that point up to 3.0 eV higher has a mean Kane energy of 1 eV.", "Some polarisation reaches 1 per μm at 3.90 eV, and at 4.68 eV all of them do, a spread of 0.79 eV. By axis, it is first reached at 4.58 eV along a, 3.90 eV along b and 3.91 eV along c.", "Up to 11 eV, the mean ε₂, smoothed by 0.1 eV, has 5 peaks, of which the lowest in energy and the most prominent are 1.2 at 4.4 eV, 1.3 at 6.9 eV, 2.8 at 8.2 eV and 1.9 at 9.6 eV.", "The shift exceeds the gap that it corrects, so the strength of the absorption near the edge is uncertain.", "Spin–orbit coupling, which is left out, narrows the band gap by 0.06 eV, and may move the onsets by as much."], "on_the_method": {"known_error": "In our test on pyrite, in which so large a shift was set by d levels, this method put the edge of absorption over 1 eV too high."}}, "run_times": {"this_property": ["HSE06 single point with band energies (18 atoms, 48 k-points, bands at 4 k-points): 33 s on 16 vCPUs (AMD EPYC).", "r²SCAN single point with independent-particle optics (18 atoms, 72 k-points, 36-point k-mesh for the optics, 148 bands, k·p interpolation between the k-points): 69 s on 4 vCPUs (AMD EPYC).", "r²SCAN single point with independent-particle optics (18 atoms, 72 k-points, 1 k-point for the optics, 37 empty bands): 13 s on 4 vCPUs (AMD EPYC).", "Together these used 14 vCPU-minutes."]}}